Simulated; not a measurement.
{"formula": "SrRu2As2", "space_group": "I4/mmm", "property": "electric field gradients and quadrupole couplings", "method": {"name": "r²SCAN", "program": "dft", "known_error": "In our tests on 74 crystals, 83 quadrupole couplings of various elements lay typically 10% from the measured ones, and within 25% four times in five, though small ones can be far off."}, "notes": ["The gradients are for atoms at rest. Vzz is the tensor's principal value of largest size. A coupling is the size of eQVzz/h, for the isotope's tabulated quadrupole moment Q (Stone, IAEA, INDC(NDS)-0833, 2021)."], "caution": "Some of these results are doubtful; see the notes after them.", "values": {"sites": {"Sr": {"Vzz_1e21_V_per_m2": -5.0, "asymmetry": 0.0, "isotope": "87Sr", "quadrupole_coupling_size_MHz": 36.9, "highest_NQR_line_MHz": 6.15}, "Ru": {"Vzz_1e21_V_per_m2": 3.92, "asymmetry": 0.0, "isotope": "101Ru", "quadrupole_coupling_size_MHz": 43.6, "highest_NQR_line_MHz": 13.1}, "As": {"Vzz_1e21_V_per_m2": 1.25, "asymmetry": 0.0, "Vzz_axis": "along c", "isotope": "75As", "quadrupole_coupling_size_MHz": 9.42, "highest_NQR_line_MHz": 4.71}}}, "structure": {"cell": {"a": 4.165, "c": 11.466}, "sites": [["Sr", "2a", 0, 0, 0], ["Ru", "4d", 0, 0.5, 0.25], ["As", "4e", 0, 0, 0.3565]], "relaxed_in": "r²SCAN", "starting_structure": "a calculated one from the Materials Project"}, "ground_state": {"method": "r²SCAN", "program": "dft", "energy_above_hull_meV_per_atom": 0, "magnetic_order": "none"}, "notes_on_the_results": {"notes": ["By Löwdin's projections, As's p orbital along the axis of Vzz holds 1.17 electrons, and the two across it 1.17 each on average. These counts move charge from anions to cations, so they compare only between sites with like neighbours, and to about 0.03 electron. So small an imbalance says little about the gradient.", "At Sr and Ru, a coarser mesh of k-points may change the gradient by up to a quarter, or by 0.04 × 10²¹ V/m² where it is small."]}, "run_times": {"this_property": ["r²SCAN single point with electric field gradients, 2 runs (5 atoms): 15 s (1,944 k-points) and 25 s (4,000 k-points) on 4 vCPUs.", "r²SCAN single point (5 atoms, 864 k-points): 12 s on 4 vCPUs (Intel Xeon).", "Together these used 3.5 vCPU-minutes."]}}